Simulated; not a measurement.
{"formula": "TiTaCrMn", "space_group": "F-43m", "property": "magnetic moments under pressure", "method": {"name": "r²SCAN, from cells of slightly less and more volume with the shape and atoms relaxed, at 0 K", "program": "dft", "known_error": "In our tests of r²SCAN on three strongly magnetic metals, the net moment's fall with pressure was within 12% of the measured one in two of them, but three times too small in YFe₂, and in 29 crystals whose d ln m/d ln V was 1 or more, another meta-GGA found no magnetic order in half, and typically differed by a factor of two in the rest."}, "notes": ["r²SCAN can give V, Cr or Mn moments that are too large, or that the real metal lacks, and may then make it far too soft. In one test, on ten metals in which a third or more of the atoms were of those elements and had at least 1 μB, three bulk moduli were 24 to 43% below the measured ones, and the rest within 18%.", "The values leave out spin–orbit coupling.", "The remaining notes are on the crystal's structure and ground state.", "r²SCAN puts the magnetic metals Cr, Fe and Co too low in energy beside many of their compounds, so one that has been made can seem unstable, most of all where that element is among its competing phases.", "r²SCAN can give a metal moments that are too large, or that the real one lacks, and can choose the wrong order."], "structure": {"cell": {"a": 6.107}, "sites": [["Ti", "4a", 0, 0, 0], ["Ta", "4b", 0.5, 0.5, 0.5], ["Cr", "4c", 0.25, 0.25, 0.25], ["Mn", "4d", 0.75, 0.75, 0.75]], "relaxed_in": "r²SCAN", "starting_structure": "a calculated one from the Alexandria database"}, "values": {"log_moment_slope_with_log_volume": 3.24, "hydrostatic_bulk_modulus_GPa": 173}, "ground_state": {"method": "r²SCAN", "program": "dft", "energy_above_hull_meV_per_atom": 60, "magnetic_order": "ferromagnetic"}, "notes_on_the_results": {"notes": ["With 2% less and more volume (steps of 0.02 in ln V), and the shape and atoms relaxed, in the same magnetic order, the pressure changes by +3.62 and −3.29 GPa, which is a bulk modulus of 173 GPa.", "The integral of the spin density's size, which is 0.99 μB per atom, changes by −6.15% when squeezed and by +6.81% when stretched, so d ln m/d ln V is 3.24. The net moment changes by −0.046 and +0.046 μB per formula unit."]}, "run_times": {"this_property": ["r²SCAN relaxation in a fixed cell, 3 runs (4 atoms, 16×16×16 k-mesh, spin-polarised, 1 step): 8 to 16 s each on 16 vCPUs (Intel Xeon), summing to 38 s."]}}